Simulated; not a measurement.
{"series": "TiI4* + Si* → TiI3* + SiI*, on the clean faces of conductors", "what_changes": "the face", "about": "These values are gathered from the members' own records, and the series may have further members that aren't given here. A pair of members is compared in the methods that have both. The methods disagree on it if two put it in opposite orders, each by more than any stated margin, and it's otherwise too close to tell if one is within that margin. Signs are counted likewise. A percentage is null where the mean size is within the margin. Agreement between methods doesn't show that they're right.", "quantities": [{"quantity": "the reaction's energy, in eV", "methods_and_checks": ["Plane-wave PAW DFT. rev-vdW-DF2 made the structures and vibrations, from starts that learned potentials proposed, and r²SCAN+rVV10, optB88-vdW and RPBE are single points on those structures. optB88-vdW is close kin to rev-vdW-DF2, so their agreement shows little, and RPBE has no dispersion, so it binds large fragments too weakly. A star marks what is adsorbed. Each fragment is alone in its cell on a clean face, where a film that grows is crowded and rough. Energies are electronic, with no zero-point energy unless they say so. Against 9 binding energies of H, O and small molecules on Ru, Rh and Ir, derived from measurements, the mean absolute error was 0.33 eV (29% of the mean size) in rev-vdW-DF2, 0.49 (43%) in r²SCAN+rVV10, 0.33 (29%) in optB88-vdW and 0.29 (25%) in RPBE. In rev-vdW-DF2, all of them were too strong. RPBE's error is mostly that of NH₃ and two alkanes, which it binds too weakly or not at all. In rev-vdW-DF2, 7 differences between them of over 0.2 eV (0.61 on average) were 25% off, and 100% had the right sign. So rev-vdW-DF2 missed our pass mark (0.2 eV and 25%, with differences under 50% off and 85% right in sign). Trends between faces are barely tested. No measured case had a halogen, a precursor or a large ligand, or was on Mo or a compound. In all 26 whole reactions that were checked against tabulated enthalpies (of metal halides, carbonyls and RuO₄), all four methods put the way from the gaseous precursor to the film too far uphill, by a mean 1.6 to 1.9 eV a molecule (47% to 57% of the mean size). Their spread doesn't show this error, and how it's shared among the steps is unknown."], "members": [{"member": "C49-TiSi₂(021)", "note": "TiI4* moves an atom of the slab by 1.38 Å, so it doesn't simply lie on the face as that was cut.", "rev-vdW-DF2": -0.37, "r²SCAN+rVV10": -0.27, "optB88-vdW": -0.18, "RPBE": -0.54}, {"member": "C54-TiSi₂(111)", "note": "Si* moves an atom of the slab by 0.77 Å, so it doesn't simply lie on the face as that was cut.", "rev-vdW-DF2": -0.5, "r²SCAN+rVV10": -0.54, "optB88-vdW": -0.36, "RPBE": -0.43}, {"member": "C54-TiSi₂(131)", "rev-vdW-DF2": -0.07, "r²SCAN+rVV10": -0.09, "optB88-vdW": -0.11, "RPBE": -0.33}, {"member": "TiSi(210)", "rev-vdW-DF2": 0.05, "r²SCAN+rVV10": 0.02, "optB88-vdW": 0.01, "RPBE": -0.16}, {"member": "Ti₅Si₃(0001)", "note": "TiI4* has no spin in r²SCAN+rVV10, which would make the slab a stronger magnet. Its energy includes rev-vdW-DF2's change with spin less the clean slab's, of -0.01 eV. TiI4* had the program's warning on its electronic state: unconfirmed state. Si* has no spin in r²SCAN+rVV10, which would make the slab a stronger magnet. Its energy includes rev-vdW-DF2's change with spin less the clean slab's, of -0.01 eV. Si* had the program's warning on its electronic state: unconfirmed state. TiI3* has no spin in r²SCAN+rVV10, which would make the slab a stronger magnet. Its energy includes rev-vdW-DF2's change with spin less the clean slab's, of -0.06 eV. SiI* has no spin in r²SCAN+rVV10, which would make the slab a stronger magnet. Its energy includes rev-vdW-DF2's change with spin less the clean slab's, of -0.01 eV. SiI* had the program's warning on its electronic state: unconfirmed state.", "rev-vdW-DF2": -0.79, "r²SCAN+rVV10": -0.81, "optB88-vdW": -0.76, "RPBE": -1.14}], "agreement": {"margin": 0.05, "all methods but RPBE": {"on_each_member's_sign": {"agree": 4, "disagree": 0, "too_close_to_tell": 1}, "on_each_pair's_order": {"agree": 10, "disagree": 0}}, "all methods": {"on_each_member's_sign": {"agree": 4, "disagree": 0, "too_close_to_tell": 1}, "on_each_pair's_order": {"agree": 9, "disagree": 1}}, "r²SCAN+rVV10 against rev-vdW-DF2": {"on_each_member's_sign": {"agree": 4, "disagree": 0, "too_close_to_tell": 1}, "on_each_pair's_order": {"agree": 10, "disagree": 0}, "mean_difference": -0.002, "mean_absolute_difference_as_percent_of_the_mean_size": 11.8, "mean_absolute_difference_in_changes_between_members_as_percent_of_their_mean_size": 13.7}, "optB88-vdW against rev-vdW-DF2": {"on_each_member's_sign": {"agree": 4, "disagree": 0, "too_close_to_tell": 1}, "on_each_pair's_order": {"agree": 10, "disagree": 0}, "mean_difference": 0.056, "mean_absolute_difference_as_percent_of_the_mean_size": 24.7, "mean_absolute_difference_in_changes_between_members_as_percent_of_their_mean_size": 30.3}, "RPBE against rev-vdW-DF2": {"on_each_member's_sign": {"agree": 4, "disagree": 0, "too_close_to_tell": 1}, "on_each_pair's_order": {"agree": 9, "disagree": 1}, "mean_difference": -0.184, "mean_absolute_difference_as_percent_of_the_mean_size": 59.6, "mean_absolute_difference_in_changes_between_members_as_percent_of_their_mean_size": 44.1}}}, {"quantity": "the barrier, as the rise from the reactants to the highest of them, the top and the products, in eV", "methods_and_checks": ["Plane-wave PAW DFT. rev-vdW-DF2 made the structures and vibrations, from starts that learned potentials proposed, and r²SCAN+rVV10, optB88-vdW and RPBE are single points on those structures. optB88-vdW is close kin to rev-vdW-DF2, so their agreement shows little, and RPBE has no dispersion, so it binds large fragments too weakly. A star marks what is adsorbed. Each fragment is alone in its cell on a clean face, where a film that grows is crowded and rough. Energies are electronic, with no zero-point energy unless they say so. Against 15 barriers of small molecules on Ru, Rh, Ir and NiAl, derived from measurements (three are those of functionals that match molecular beams, one of them RPBE), the mean absolute error was 0.41 eV (46% of the mean size) in rev-vdW-DF2, 0.50 (55%) in r²SCAN+rVV10, 0.35 (39%) in optB88-vdW and 0.16 (18%) in RPBE. On average rev-vdW-DF2 put the 7 from the gas 0.56 eV (77%) too low, the 5 splittings on the surface 0.29 eV (31%) too low and the 3 recombinations 0.28 eV (22%) too high. In rev-vdW-DF2, 29 differences between them of over 0.2 eV (0.87 on average) were 58% off, and 86% had the right sign. So rev-vdW-DF2 missed our pass mark (0.2 eV and 25%, with differences under 50% off and 85% right in sign). RPBE met it. Trends between faces are barely tested. No measured case had a halogen, a precursor or a large ligand, or was on Mo or a silicide. In all 26 whole reactions that were checked against tabulated enthalpies (of metal halides, carbonyls and RuO₄), all four methods put the way from the gaseous precursor to the film too far uphill, by a mean 1.6 to 1.9 eV a molecule (47% to 57% of the mean size). Their spread doesn't show this error, and how it's shared among the steps is unknown."], "members": [{"member": "C49-TiSi₂(021)", "note": "TiI4* moves an atom of the slab by 1.38 Å, so it doesn't simply lie on the face as that was cut. The top moves an atom of the slab by 1.23 Å, so it doesn't simply lie on the face as that was cut.", "rev-vdW-DF2": 0.41, "r²SCAN+rVV10": 0.42, "optB88-vdW": 0.37, "RPBE": 0.13}, {"member": "C54-TiSi₂(111)", "note": "Si* moves an atom of the slab by 0.77 Å, so it doesn't simply lie on the face as that was cut.", "rev-vdW-DF2": 0.11, "r²SCAN+rVV10": 0.19, "optB88-vdW": 0.24, "RPBE": 0.35}, {"member": "C54-TiSi₂(131)", "r²SCAN+rVV10": 1.6, "optB88-vdW": 1.48, "RPBE": 1.34}, {"member": "TiSi(210)", "rev-vdW-DF2": 0.21, "r²SCAN+rVV10": 0.29, "optB88-vdW": 0.22, "RPBE": 0.34}, {"member": "Ti₅Si₃(0001)", "note": "On the lowest proposed path DFT couldn't converge this step's saddle, so the barrier is only an estimate, which may be too high or too low. TiI4* has no spin in r²SCAN+rVV10, which would make the slab a stronger magnet. Its energy includes rev-vdW-DF2's change with spin less the clean slab's, of -0.01 eV. TiI4* had the program's warning on its electronic state: unconfirmed state. Si* has no spin in r²SCAN+rVV10, which would make the slab a stronger magnet. Its energy includes rev-vdW-DF2's change with spin less the clean slab's, of -0.01 eV. Si* had the program's warning on its electronic state: unconfirmed state. TiI3* has no spin in r²SCAN+rVV10, which would make the slab a stronger magnet. Its energy includes rev-vdW-DF2's change with spin less the clean slab's, of -0.06 eV. SiI* has no spin in r²SCAN+rVV10, which would make the slab a stronger magnet. Its energy includes rev-vdW-DF2's change with spin less the clean slab's, of -0.01 eV. SiI* had the program's warning on its electronic state: unconfirmed state. The top has no spin in r²SCAN+rVV10, which would make the slab a stronger magnet. Its energy includes rev-vdW-DF2's change with spin less the clean slab's, of -0.03 eV.", "rev-vdW-DF2": 0.57, "r²SCAN+rVV10": 0.61, "optB88-vdW": 0.49, "RPBE": 0.44}]}]}